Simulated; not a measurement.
{"formula": "RuO2", "space_group": "P2_1/c", "property": "Mössbauer parameters", "of": {"nucleus": "99Ru"}, "method": {"name": "r²SCAN", "program": "dft", "known_error": "In our tests its isomer shifts missed 11 measured ones by 0.06 mm/s on average, of a range of 1.9."}, "notes": ["The parameters are for atoms at rest. Velocities are for the γ ray of 89.4 keV. The coupling is eQVzz, for the excited level's tabulated quadrupole moment Q of +231 mb (Stone, IAEA, INDC(NDS)-0833, 2021).", "The hyperfine field rests on the calculated magnetic order, leaves out its orbital and dipolar parts, which can be as large, and isn't given as a value. In our tests on two oxides, with parallel spins, it was 0.9 and 2.9 times the measured one.", "The isomer shift is against Ru metal, from the density at the nucleus by a straight line that is fitted to the measured shifts of 11 sites. Four of those are complex ions, which we calculated in salts of our own choice. We haven't compared this nucleus's calculated couplings with measured ones.", "The gradients are those of the magnetic state, whose order, uneven filling of the orbitals or slight distortion can give a site a gradient or an asymmetry that the structure's symmetry forbids.", "The gradient at Ru depends on how its open d shell is filled, which spin–orbit coupling, left out here, can change. In our tests on four salts of Fe with nearly degenerate d orbitals, the splittings were mostly 1.6 to 3 times too large.", "Where the asymmetry is near 1, the signs and Vzz's axis say little.", "The remaining notes are on the crystal's structure and ground state.", "Without a U, r²SCAN can turn an insulating oxide or halide with moments into a metal.", "r²SCAN can give a metal moments that are too large, or that the real one lacks, and can choose the wrong order."], "caution": "The crystal's structure or ground state is in some doubt; see the notes after the results.", "structure": {"cell": {"a": 4.921, "b": 4.493, "c": 5.547, "beta": 95.49}, "sites": [["Ru", "4e", 0.2349, 0.0057, 0.1266], ["O", "4e", 0.085, 0.7257, 0.8793], ["O", "4e", 0.4154, 0.2174, 0.8696]], "relaxed_in": "r²SCAN", "starting_structure": "a calculated one from the Open Quantum Materials Database"}, "values": {"sites": {"Ru": {"isomer_shift_mm_per_s": -0.26, "quadrupole_coupling_mm_per_s": 0.81, "Vzz_1e21_V_per_m2": 10.5, "asymmetry": 0.86, "Vzz_axis": "at 86° to its shortest bond (to O)", "contact_hyperfine_field_T": null}}}, "ground_state": {"method": "r²SCAN", "program": "dft", "energy_above_hull_meV_per_atom": 42, "magnetic_order": "antiferromagnetic"}, "notes_on_the_results": {"notes": ["At Ru the calculation gives a contact hyperfine field of size 14.7 T.", "By Löwdin's projections, Ru's d orbitals hold 6.29 electrons, and dxy + dx²−y² − (dxz + dyz)/2 − dz² is +0.36, with z along the axis of Vzz. These counts move charge from anions to cations, so they compare only between sites with like neighbours, and to about 0.03 electron. A positive imbalance makes Vzz more positive, but uneven p orbitals, which aren't counted, often outweigh it.", "The remaining notes are on the crystal's structure and ground state.", "The crystal lies 42 meV per atom above another structure of this formula, a measured one (COD 9007541) in space group P4_2/mnm.", "The ground state leaves out spin–orbit coupling, which is strong on Ru, and can change or remove the moments, and with them the order and any gap."]}, "run_times": {"this_property": ["r²SCAN single point with electric field gradients, 2 runs (12 atoms, spin-polarised): 95 s (720 k-points) and 2.8 min (1,440 k-points) on 16 vCPUs (AMD EPYC).", "r²SCAN single point (12 atoms, 720 k-points, spin-polarised): 1.8 min on 16 vCPUs (AMD EPYC).", "Together these used 98 vCPU-minutes."]}}